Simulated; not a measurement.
{"formula": "BaCuP", "space_group": "P6_3/mmc", "property": "electric field gradients and quadrupole couplings", "method": {"name": "r²SCAN", "program": "dft", "known_error": "In our tests on 74 crystals, 83 quadrupole couplings of various elements lay typically 10% from the measured ones, and within 25% four times in five, though small ones can be far off."}, "notes": ["The gradients are for atoms at rest. Vzz is the tensor's principal value of largest size. A coupling is the size of eQVzz/h, for the isotope's tabulated quadrupole moment Q (Stone, IAEA, INDC(NDS)-0833, 2021). A site's number counts its element's sites in the structure's order.", "The remaining notes are on the crystal's structure and ground state.", "A crystal with this formula and space group has been made, but this one began from another, predicted structure, and needn't have the same arrangement of atoms."], "caution": "Some of these results are doubtful; see the notes after them.", "values": {"sites": {"Ba1": {"Vzz_1e21_V_per_m2": -10.3, "asymmetry": 0.0, "isotope": "137Ba", "quadrupole_coupling_size_MHz": 58.9, "highest_NQR_line_MHz": 29.4}, "Ba2": {"Vzz_1e21_V_per_m2": -12.5, "asymmetry": 0.0, "isotope": "137Ba", "quadrupole_coupling_size_MHz": 71.4, "highest_NQR_line_MHz": 35.7}, "Cu": {"Vzz_1e21_V_per_m2": 13.0, "asymmetry": 0.0, "Vzz_axis": "along c", "isotope": "63Cu", "quadrupole_coupling_size_MHz": 69.4, "highest_NQR_line_MHz": 34.7}, "P": {"Vzz_1e21_V_per_m2": -2.6, "asymmetry": 0.0}}}, "structure": {"cell": {"a": 4.182, "c": 18.443}, "sites": [["Ba", "2a", 0, 0, 0], ["Ba", "2b", 0, 0, 0.25], ["Cu", "4f", "1/3", "2/3", 0.1248], ["P", "4f", "1/3", "2/3", 0.6249]], "relaxed_in": "r²SCAN", "starting_structure": "a calculated one from the Open Quantum Materials Database"}, "ground_state": {"method": "r²SCAN", "program": "dft", "energy_above_hull_meV_per_atom": 0, "magnetic_order": "none"}, "notes_on_the_results": {"notes": ["By Löwdin's projections, Cu's d orbitals hold 9.74 electrons, and dxy + dx²−y² − (dxz + dyz)/2 − dz² is 0.00, with z along the axis of Vzz. These counts move charge from anions to cations, so they compare only between sites with like neighbours, and to about 0.03 electron. A positive imbalance makes Vzz more positive, but uneven p orbitals, which aren't counted, often outweigh it.", "At Ba1, Ba2 and P, a coarser mesh of k-points may change the gradient by up to a quarter, or by 0.04 × 10²¹ V/m² where it is small.", "The remaining notes are on the crystal's structure and ground state.", "The ground state's bands, in r²SCAN, touch or overlap only slightly, and that functional can close a real gap."]}, "run_times": {"this_property": ["r²SCAN single point with electric field gradients (12 atoms, 900 k-points): 11 s on 16 vCPUs (AMD EPYC).", "r²SCAN single point with electric field gradients (12 atoms, 432 k-points): 19 s on 4 vCPUs (AMD EPYC).", "r²SCAN single point (12 atoms, 432 k-points): 36 s on 4 vCPUs (Intel Xeon).", "Together these used 6.6 vCPU-minutes."]}}